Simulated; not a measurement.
{"formula": "CaMg2As2", "space_group": "P-3m1", "property": "point defect", "of": {"defect": "La on Ca's site"}, "method": {"name": "r²SCAN supercell at one k-point, searched from several starting structures in PBEsol, corrected for its size, and set against HSE06's band edges", "program": "VASP 6.6.1, with our DFT code for the band edges and the permittivity, and pydefect 0.10.1 for the correction"}, "notes": ["Charges from +1 to −1 were calculated, in a supercell of 50 atoms whose images lie 10.4 Å apart. There, at one mean-value k-point, away from Γ, VASP relaxed eight defect structures with PBEsol, and then, with r²SCAN, the best at each charge that the defect held. A relaxation stops, often at its first step in the second functional, once it is predicted to gain under 4 meV more in the first or 8 meV in the second, and that gain is counted. One that runs out of steps may have up to 50 meV left. The size correction (after Kumagai and Oba) uses a static permittivity of 13.2 to 15.6 by axis.", "Only the nearest neighbours are listed, so longer bonds may be left out.", "The remaining notes are on the crystal's structure and ground state.", "The gap in r²SCAN is typically 20 to 30% too narrow, by our tests."], "caution": "Some of these results are doubtful; see the notes after them.", "structure": {"cell": {"a": 4.347, "c": 7.117}, "sites": [["Ca", "1a", 0, 0, 0], ["Mg", "2d", "1/3", "2/3", 0.3662], ["As", "2d", "1/3", "2/3", 0.7492]], "relaxed_in": "r²SCAN", "starting_structure": "a measured one from the Crystallography Open Database"}, "values": {"host_band_gap_eV": 1.91, "stable_charges": [1, 0], "transition_levels": [{"charges": "+1/0", "above_valence_band_eV": 1.88, "below_conduction_band_eV": 0.03, "kind": "shallow donor"}], "formation_energy_with_fermi_level_at_valence_band_top_eV": {"+1": -1.29, "0": 0.59}, "formation_energy_with_fermi_level_in_mid_gap_eV": -0.34, "growth_for_these_energies": {"favours_the_defect": "most", "chemical_potentials_from_elements_at_0_K_eV": {"La": -1.69, "Ca": -1.72}, "in_equilibrium_with": ["elemental Mg", "solid Mg₃As₂ from the Materials Project", "solid LaAs from the Materials Project"]}}, "ground_state": {"method": "r²SCAN", "program": "our DFT code", "energy_above_hull_meV_per_atom": 0, "magnetic_order": "none"}, "notes_on_the_results": {"notes": ["Aligned by the mean electrostatic potential, HSE06's valence-band top lies 0.21 eV below r²SCAN's, and its conduction-band bottom 0.04 eV above r²SCAN's, whose gap is 1.66 eV with the supercell's settings. Unless it is said below, a deep level stays put while those edges move, so its depth changes by that edge's shift.", "The level (+1/0) is shallow: no deeper state of its electron was found by a search that began in PBEsol, and a hydrogen-like model with a calculated band mass of 0.39 free-electron masses binds it by roughly 0.028 eV.", "At a charge of +1, it has 6 As at 3.08 Å and 6 Mg at 3.65 Å, where Ca had 6 As at 3.08 Å and 6 Mg at 3.62 Å.", "Where La has a partly filled d or f shell, its levels are less sure, since r²SCAN misplaces such a shell. At a charge of −1 the extra electrons spread widely from each of the search's usual starting structures that settled in PBEsol, whose conduction band lies too low. So three distorted starting structures were relaxed again at a k-point where that band lies 0.43 eV higher. None gave a settled structure with those electrons localised in the gap. A DX centre isn't ruled out.", "With the Fermi level less than 1.29 eV above the valence-band top its energy is below zero, so it would form until it had pushed the Fermi level back."], "on_the_method": {"known_error": "Twenty donors' levels were 0.15 eV from measured ones on average, but the seven deeper than 0.1 eV were 0.4 off and the worst 1.4; formation energies were 0.5 eV off for Schottky and Frenkel pairs, nearly all in halides, and a like calculation of neutral oxygen vacancies was 0.8 eV off."}}, "run_times": {"this_property": ["Our DFT code, r²SCAN single point (5 atoms, 108 k-points): 4 s on 4 vCPUs (AMD EPYC).", "Our DFT code, HSE06 single point with band energies (5 atoms, 108 k-points, bands at 2 k-points): 23 s on 16 vCPUs (AMD EPYC).", "Our DFT code, r²SCAN single point with band energies (5 atoms, 196 k-points, bands at 4 k-points): 5 s on 4 vCPUs (AMD EPYC).", "Our DFT code, r²SCAN DFPT Γ-point phonons, permittivity and Born charges with their ground state (5 atoms, 144 k-points, 405-point k-mesh for the density and further k-points of its own for the field's response): 19 s on 16 vCPUs (AMD EPYC).", "pydefect, finite-size charge corrections, 7 runs: 2 s each on 4 vCPUs, summing to 14 s.", "Its runs, timed or not, include those on the perfect crystal, and any on an element, but not those behind its hull of competing phases."]}}